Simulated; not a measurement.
{"formula": "Er2S3", "space_group": "P2_1/m", "property": "relaxed structure and ground state", "method": {"name": "vdW-DF3-opt2", "program": "VASP 6.6.1", "in_general": "The crystal is relaxed with density functional theory in VASP, a plane-wave PAW code, using vdW-DF3-opt2, a nonlocal van der Waals functional, with spin. DFT starts from a learned potential's guess (PET-MAD or PET-OMat) where that lies near the starting structure, and from the starting structure too where the guess goes far. A few collinear magnetic orders are tried wherever a moment survives, and the relaxation keeps the starting symmetry unless such an order lowers it. All this is at 0 K, for perfectly ordered crystals, without zero-point energy, spin–orbit coupling or a Hubbard U. VASP gives the energies, forces and stresses, and our own optimiser moves the atoms and the cell, with the stress corrected for the finite cutoff.", "caveats": ["Holding 4f in the core can leave false steps in formation energy against La and Lu, which keep it in the valence. We haven't measured them in vdW-DF3-opt2. A frozen 4f shell overstates the lanthanides' contraction. In our r²SCAN tests against measured cells, insulators' volumes were typically 2% too large with Pr or Nd and 1 to 2% too small with Dy to Tm, against 0.5% too large with Y, La or Lu.", "Our PAW files hold the 4f electrons of Er in the core, as those of a trivalent ion, so its 4f moments and levels are left out unless a method treats that shell by name."]}, "notes": ["Er is calculated as trivalent, with its 4f electrons held in the core, so their moment and levels are left out.", "Holding 4f in the core can leave false steps in formation energy against La and Lu, which keep it in the valence. We haven't measured them in vdW-DF3-opt2. A frozen 4f shell overstates the lanthanides' contraction. In our r²SCAN tests against measured cells, insulators' volumes were typically 2% too large with Pr or Nd and 1 to 2% too small with Dy to Tm, against 0.5% too large with Y, La or Lu."], "values": {"volume_Å3_per_atom": 22.69, "density_g_per_cm3": 6.3, "formation_energy_eV_per_atom": -2.188, "band_gap_eV": 1.34, "least_direct_gap_eV": 1.34, "magnetic_order_without_4f_moments": "none"}, "structure": {"cell": {"a": 10.041, "b": 3.944, "c": 17.386, "beta": 98.68}, "sites": [["Er", "2e", 0.0146, 0.25, 0.1014], ["Er", "2e", 0.3106, 0.25, 0.4786], ["Er", "2e", 0.312, 0.25, 0.7791], ["Er", "2e", 0.3758, 0.25, 0.07], ["Er", "2e", 0.6696, 0.25, 0.7189], ["Er", "2e", 0.9503, 0.25, 0.3848], ["S", "2e", 0.1333, 0.25, 0.9681], ["S", "2e", 0.1792, 0.25, 0.317], ["S", "2e", 0.2342, 0.25, 0.6264], ["S", "2e", 0.4456, 0.25, 0.9246], ["S", "2e", 0.4935, 0.25, 0.2324], ["S", "2e", 0.547, 0.25, 0.5764], ["S", "2e", 0.7882, 0.25, 0.8694], ["S", "2e", 0.8643, 0.25, 0.2186], ["S", "2e", 0.8856, 0.25, 0.5333]], "relaxed_in": "vdW-DF3-opt2", "starting_structure": "a measured one from the Crystallography Open Database", "before_relaxation": {"space_group": "P2_1/m", "cell": {"a": 10.072, "b": 3.976, "c": 17.389, "beta": 98.66}, "sites": [["Er", "2e", 0.0132, 0.25, 0.1014], ["Er", "2e", 0.311, 0.25, 0.4794], ["Er", "2e", 0.313, 0.25, 0.7796], ["Er", "2e", 0.3755, 0.25, 0.07], ["Er", "2e", 0.6705, 0.25, 0.7188], ["Er", "2e", 0.9508, 0.25, 0.3849], ["S", "2e", 0.1331, 0.25, 0.9685], ["S", "2e", 0.1795, 0.25, 0.3171], ["S", "2e", 0.2321, 0.25, 0.6269], ["S", "2e", 0.4474, 0.25, 0.9244], ["S", "2e", 0.4925, 0.25, 0.2323], ["S", "2e", 0.5481, 0.25, 0.5762], ["S", "2e", 0.7892, 0.25, 0.8688], ["S", "2e", 0.863, 0.25, 0.2176], ["S", "2e", 0.8847, 0.25, 0.5335]]}}, "measured": ["Measured at an unlisted temperature: a = 10.072 Å, b = 3.976 Å, c = 17.389 Å and β = 98.66° (Journal of Alloys and Compounds 323, 91, 2001; COD 1526828). The relaxed volume is 1.1% smaller. In the measured cell, the relaxed fractional coordinates put every atom within 0.03 Å of its measured place."], "notes_on_the_results": {"notes": ["Relaxed Er₂S₃: space group P2_1/m, 30 atoms in the primitive cell, 22.69 Å³ per atom, 6.30 g/cm³", "Neighbours: Er1 and Er3 have 6 S at 2.65 to 2.80 Å [ErS₆ octahedron, angles 77 to 109°]. Er2, Er4 and Er6 have 7 S at 2.66 to 2.92 Å. Er5 has 6 S at 2.59 to 2.78 Å [ErS₆ octahedron, angles 84 to 98°]. S1, S2, S3 and S8 have 4 Er at 2.62 to 2.92 Å. S4 and S6 have 4 Er at 2.59 to 2.72 Å. S5, S7 and S9 have 5 Er at 2.71 to 2.89 Å. The shortest Er–Er distance is 3.74 Å.", "Formation energy: −2.188 eV per atom, from hcp Er (space group P6_3/mmc) and orthorhombic S₈ (space group Fddd).", "Magnetism: no moments survive from a start with parallel spins. Er's 4f moment is left out, since its 4f electrons are held in the core.", "Band gap (vdW-DF3-opt2): 1.34 eV, direct, at Γ."]}, "run_times": {"this_calculation": ["The learned potential PET-OMat, first guess at the structure, which DFT may not use (30 atoms): 8 s on 4 vCPUs (Intel Xeon).", "VASP, vdW-DF3-opt2 single point, 2 runs (30 atoms): 2.1 min (8 k-points, spin-polarised, light settings) and 4.5 min (30 k-points) on 32 vCPUs.", "The learned potential PET-OMat, finite-difference Hessian to precondition DFT's relaxation (30 atoms): 10 s on 4 vCPUs (Intel Xeon).", "VASP, vdW-DF3-opt2 relaxation (30 atoms, 8 k-points, 3 steps): 2.8 min on 32 vCPUs (AMD EPYC).", "VASP, vdW-DF3-opt2 single point with band energies (30 atoms, 16 k-points, bands at 57 k-points): 7.0 min on 32 vCPUs (AMD EPYC).", "Together these used 8.8 vCPU-hours."]}}